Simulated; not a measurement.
{"material": "Ba(110) on Y-ended YB₂(0001) (aluminium diboride structure)", "family": "metal films on borides", "design": {"metal": "Ba(110)", "substrate": "YB2(0001):Y"}, "interface": "Ba(110) on Y-ended YB₂(0001) (aluminium diboride structure)", "metal_structure": "bcc", "model": "A clean film on a clean face, at 0 K. It is strained to a common cell with at least six of its atoms to a layer, and never to a smaller one or a multiple of that, even where the two lattices match, so it usually meets the face at many different sites. The work of adhesion is the work to part them, or twice the metal's surface energy if that is less. The contact angle follows from it by the Young–Dupré equation.", "method": "r²SCAN+rVV10 with PAW at 450 eV, in the DFT code. The learned potential PET-MAD searched for the face's reconstruction and the film's placing, and DFT relaxed the lowest that it found, with the ceramic's lower half held and the film's outer layers rigid. There is no dipole correction. Each material's crystal and surface energy, and an insulator's band edges, were calculated once beforehand, and aren't among this design's timed runs.", "check_against_measurements": {"summary": "The work of adhesion was compared with published wetting, mostly read at second hand (Samsonov 1973, Passerone 2006 and 2007, and others). Nearly all is of liquid drops, whose works were divided by 0.78, the median ratio of the liquids' measured tensions to the calculated surface energies. On 18 pairs, changes were 1.21 J/m² off, against 1.36 for predicting none. All 18 were calculated to wet fully, though 13 were measured at over 90°, perhaps on oxidised faces. Each value is then twice the metal's surface energy, whatever the substrate. With one disputed pair, Cu on TiB₂, the method is no better than predicting no change. The height is unchecked. Those pairs are all on TiB₂, ZrB₂ and HfB₂, so the other borides are unchecked, as are films of Sb, Bi and compounds.", "properties": {"work of adhesion": {"bar": "missed, with an error in a change of 1.21 J/m² where at most 0.45 was allowed, and 55% of signs right where 80% were needed", "least_change_taken_as_resolved": "1.3 J/m²"}}}, "warnings": ["This face's ending names its highest atoms, or an ionic crystal's highest cation, which needn't make up its whole outer plane."], "work_of_adhesion_J_per_m2": 0.8, "work_to_part_J_per_m2": 1.22, "work_to_part_before_sides_relax_J_per_m2": 1.24, "work_to_part_by_PET_MAD_J_per_m2": 0.98, "given_back_as_sides_relax_J_per_m2": {"film": 0.01, "ceramic": 0.01}, "contact_angle_degrees": 0, "metal_surface_energy_J_per_m2": 0.4, "ceramic_surface_energy_mean_of_both_faces_J_per_m2": 3.16, "first_layer_above_highest_ceramic_atom_angstrom": 3.59, "first_layer_to_nearest_ceramic_atom": {"Ba–B": {"least_angstrom": 5.51, "mean_angstrom": 5.54, "film_atoms": 6, "film_atoms_near_the_least": 6, "near_means_within_angstrom": 0.35}, "Ba–Y": {"least_angstrom": 3.67, "mean_angstrom": 3.85, "film_atoms": 6, "film_atoms_near_the_least": 6, "near_means_within_angstrom": 0.35}}, "in_the_top_angstrom_of_a_cell_of_the_bare_face": "1 Y", "area_angstrom2": 103.4, "film_principal_strains": [0.0177, -0.0456], "angle_as_laid_between_film_shortest_in_plane_bond_and_face_shortest_repeat_degrees": 19.1, "k_mesh": [3, 2, 1], "crystals": ["YB₂ is indexed in P6/mmm, with a = 3.294 Å, c = 3.857 Å, as DFT relaxed it. It started from the Crystallography Open Database's entry 1510853, which PET-MAD relaxed first."], "structure_relaxed_by_PET_MAD": {"cell_angstrom": [[-8.236, 2.853, 0.0], [-3.294, -11.412, 0.0], [0.0, 0.0, 34.8]], "elements": ["B", "B", "B", "B", "B", "B", "B", "B", "B", "B", "B", "B", "B", "B", "B", "B", "B", "B", "B", "B", "B", "B", "Y", "Y", "Y", "Y", "Y", "Y", "Y", "Y", "Y", "Y", "Y", "B", "B", "B", "B", "B", "B", "B", "B", "B", "B", "B", "B", "B", "B", "B", "B", "B", "B", "B", "B", "B", "B", "Y", "Y", "Y", "Y", "Y", "Y", "Y", "Y", "Y", "Y", "Y", "B", "B", "B", "B", "B", "B", "B", "B", "B", "B", "B", "B", "B", "B", "B", "B", "B", "B", "B", "B", "B", "B", "Y", "Y", "Y", "Y", "Y", "Y", "Y", "Y", "Y", "Y", "Y", "Ba", "Ba", "Ba", "Ba", "Ba", "Ba", "Ba", "Ba", "Ba", "Ba", "Ba", "Ba", "Ba", "Ba", "Ba", "Ba", "Ba", "Ba", "Ba", "Ba", "Ba", "Ba", "Ba", "Ba"], "positions_angstrom": [[-8.238, -6.657, 5.5], [-3.297, -9.51, 5.5], [-6.591, -3.804, 5.5], [-9.886, -3.804, 5.5], [-4.944, -6.657, 5.5], [-4.944, -0.951, 5.5], [-8.238, -0.951, 5.5], [-3.297, -3.804, 5.5], [-6.591, -9.51, 5.5], [-6.591, 1.902, 5.5], [-1.65, -0.951, 5.5], [-6.586, -7.608, 5.5], [-9.881, -7.608, 5.5], [-4.939, -4.755, 5.5], [-8.234, -4.755, 5.5], [-3.292, -7.608, 5.5], [-3.292, -1.902, 5.5], [-6.586, -1.902, 5.5], [-1.645, -4.755, 5.5], [-4.939, -10.461, 5.5], [-4.939, 0.951, 5.5], [-8.234, 0.951, 5.5], [-4.942, -8.559, 7.255], [-8.236, -8.559, 7.255], [-3.294, -5.706, 7.255], [-6.589, -5.706, 7.255], [-9.883, -5.706, 7.255], [-1.647, -2.853, 7.255], [-4.942, -2.853, 7.255], [-8.236, -2.853, 7.255], [-11.53, -8.559, 7.255], [-3.294, 0.0, 7.255], [-6.589, 0.0, 7.255], [-8.236, -6.657, 9.24], [-3.294, -9.51, 9.24], [-6.589, -3.804, 9.24], [-9.884, -3.804, 9.24], [-4.942, -6.657, 9.24], [-4.942, -0.951, 9.24], [-8.236, -0.951, 9.24], [-3.294, -3.804, 9.24], [-6.589, -9.51, 9.24], [-6.589, 1.902, 9.24], [-1.647, -0.951, 9.24], [-6.589, -7.608, 9.24], [-9.884, -7.608, 9.24], [-4.942, -4.755, 9.24], [-8.236, -4.755, 9.24], [-3.294, -7.608, 9.24], [-3.294, -1.902, 9.24], [-6.589, -1.902, 9.24], [-1.647, -4.755, 9.24], [-4.942, -10.461, 9.24], [-4.942, 0.951, 9.24], [-8.236, 0.951, 9.24], [-4.944, -8.558, 11.161], [-8.239, -8.56, 11.161], [-3.297, -5.705, 11.155], [-6.59, -5.706, 11.153], [-9.886, -5.707, 11.153], [-1.65, -2.851, 11.157], [-4.94, -2.851, 11.158], [-8.236, -2.852, 11.157], [-0.0, 0.002, 11.159], [-3.293, -0.0, 11.159], [-6.59, 0.003, 11.157], [-8.237, -6.657, 13.098], [-3.293, -9.508, 13.1], [-6.578, -3.81, 13.092], [-9.892, -3.809, 13.087], [-4.945, -6.65, 13.103], [-4.94, -0.947, 13.101], [-8.24, -0.94, 13.092], [-3.298, -3.807, 13.104], [-6.593, -9.516, 13.099], [-6.594, 1.9, 13.108], [-1.642, -0.954, 13.106], [-6.597, -7.602, 13.099], [-9.883, -7.607, 13.105], [-4.94, -4.756, 13.101], [-8.235, -4.767, 13.092], [-3.293, -7.609, 13.098], [-3.292, -1.903, 13.11], [-6.579, -1.895, 13.091], [-1.658, -4.754, 13.091], [-4.937, -10.464, 13.103], [-4.941, 0.941, 13.1], [-8.24, 0.953, 13.103], [-4.964, -8.547, 14.911], [-8.239, -8.582, 14.934], [-3.286, -5.726, 14.975], [-6.593, -5.694, 14.987], [-9.879, -5.696, 14.984], [-1.657, -2.876, 14.97], [-4.946, -2.841, 14.961], [-8.228, -2.851, 14.861], [0.012, 0.019, 14.975], [-3.267, -0.002, 14.964], [-6.606, -0.003, 14.968], [-8.932, 1.25, 18.556], [-13.048, 2.703, 18.529], [-12.69, -1.582, 18.561], [-12.32, -5.946, 18.536], [-8.622, -3.041, 18.427], [-16.428, -4.488, 18.537], [-6.947, 2.65, 22.158], [-11.067, 4.09, 22.148], [-10.818, -0.176, 22.166], [-10.484, -4.468, 22.129], [-14.948, 1.205, 22.138], [-14.605, -3.069, 22.174], [-8.879, 1.215, 25.759], [-12.997, 2.642, 25.759], [-12.723, -1.638, 25.759], [-12.448, -5.918, 25.759], [-8.605, -3.065, 25.759], [-16.566, -4.491, 25.759], [-6.957, 2.642, 29.3], [-11.075, 4.068, 29.3], [-10.801, -0.212, 29.3], [-10.526, -4.491, 29.3], [-14.919, 1.215, 29.3], [-14.644, -3.065, 29.3]]}, "structure_relaxed_by_DFT": {"cell_angstrom": [[-8.236, 2.853, 0.0], [-3.294, -11.412, 0.0], [0.0, 0.0, 34.8]], "elements": ["B", "B", "B", "B", "B", "B", "B", "B", "B", "B", "B", "B", "B", "B", "B", "B", "B", "B", "B", "B", "B", "B", "Y", "Y", "Y", "Y", "Y", "Y", "Y", "Y", "Y", "Y", "Y", "B", "B", "B", "B", "B", "B", "B", "B", "B", "B", "B", "B", "B", "B", "B", "B", "B", "B", "B", "B", "B", "B", "Y", "Y", "Y", "Y", "Y", "Y", "Y", "Y", "Y", "Y", "Y", "B", "B", "B", "B", "B", "B", "B", "B", "B", "B", "B", "B", "B", "B", "B", "B", "B", "B", "B", "B", "B", "B", "Y", "Y", "Y", "Y", "Y", "Y", "Y", "Y", "Y", "Y", "Y", "Ba", "Ba", "Ba", "Ba", "Ba", "Ba", "Ba", "Ba", "Ba", "Ba", "Ba", "Ba", "Ba", "Ba", "Ba", "Ba", "Ba", "Ba", "Ba", "Ba", "Ba", "Ba", "Ba", "Ba"], "positions_angstrom": [[-8.238, -6.657, 5.5], [-3.297, -9.51, 5.5], [-6.591, -3.804, 5.5], [-9.886, -3.804, 5.5], [-4.944, -6.657, 5.5], [-4.944, -0.951, 5.5], [-8.238, -0.951, 5.5], [-3.297, -3.804, 5.5], [-6.591, -9.51, 5.5], [-6.591, 1.902, 5.5], [-1.65, -0.951, 5.5], [-6.586, -7.608, 5.5], [-9.881, -7.608, 5.5], [-4.939, -4.755, 5.5], [-8.234, -4.755, 5.5], [-3.292, -7.608, 5.5], [-3.292, -1.902, 5.5], [-6.586, -1.902, 5.5], [-1.645, -4.755, 5.5], [-4.939, -10.461, 5.5], [-4.939, 0.951, 5.5], [-8.234, 0.951, 5.5], [-4.942, -8.559, 7.255], [-8.236, -8.559, 7.255], [-3.294, -5.706, 7.255], [-6.589, -5.706, 7.255], [-9.883, -5.706, 7.255], [-1.647, -2.853, 7.255], [-4.942, -2.853, 7.255], [-8.236, -2.853, 7.255], [-11.53, -8.559, 7.255], [-3.294, 0.0, 7.255], [-6.589, 0.0, 7.255], [-8.236, -6.657, 9.24], [-3.294, -9.51, 9.24], [-6.589, -3.804, 9.24], [-9.884, -3.804, 9.24], [-4.942, -6.657, 9.24], [-4.942, -0.951, 9.24], [-8.236, -0.951, 9.24], [-3.294, -3.804, 9.24], [-6.589, -9.51, 9.24], [-6.589, 1.902, 9.24], [-1.647, -0.951, 9.24], [-6.589, -7.608, 9.24], [-9.884, -7.608, 9.24], [-4.942, -4.755, 9.24], [-8.236, -4.755, 9.24], [-3.294, -7.608, 9.24], [-3.294, -1.902, 9.24], [-6.589, -1.902, 9.24], [-1.647, -4.755, 9.24], [-4.942, -10.461, 9.24], [-4.942, 0.951, 9.24], [-8.236, 0.951, 9.24], [-4.943, -8.559, 11.151], [-8.237, -8.56, 11.152], [-3.293, -5.706, 11.152], [-6.589, -5.706, 11.151], [-9.883, -5.706, 11.151], [-1.65, -2.853, 11.152], [-4.942, -2.853, 11.153], [-8.235, -2.854, 11.152], [0.001, -0.0, 11.152], [-3.292, -0.001, 11.151], [-6.59, -0.0, 11.151], [-8.237, -6.658, 13.111], [-3.295, -9.508, 13.104], [-6.583, -3.81, 13.106], [-9.883, -3.808, 13.11], [-4.943, -6.649, 13.109], [-4.94, -0.945, 13.107], [-8.243, -0.944, 13.103], [-3.303, -3.81, 13.112], [-6.593, -9.515, 13.098], [-6.595, 1.897, 13.109], [-1.64, -0.954, 13.108], [-6.597, -7.602, 13.1], [-9.88, -7.603, 13.109], [-4.939, -4.754, 13.112], [-8.235, -4.763, 13.111], [-3.294, -7.61, 13.108], [-3.296, -1.901, 13.113], [-6.583, -1.896, 13.104], [-1.65, -4.758, 13.104], [-4.933, -10.464, 13.102], [-4.941, 0.94, 13.102], [-8.243, 0.953, 13.108], [-4.976, -8.548, 14.926], [-8.238, -8.596, 14.943], [-3.276, -5.73, 14.974], [-6.587, -5.702, 14.983], [-9.887, -5.699, 14.98], [-1.674, -2.879, 14.969], [-4.954, -2.828, 14.968], [-8.219, -2.846, 14.914], [0.021, 0.025, 14.972], [-3.254, 0.005, 14.963], [-6.615, -0.002, 14.969], [-8.911, 1.245, 18.57], [-13.018, 2.695, 18.556], [-12.755, -1.608, 18.595], [-12.351, -5.938, 18.568], [-8.632, -2.999, 18.554], [-16.435, -4.474, 18.575], [-6.94, 2.652, 22.2], [-11.063, 4.08, 22.207], [-10.79, -0.192, 22.222], [-10.517, -4.47, 22.226], [-14.907, 1.225, 22.218], [-14.636, -3.061, 22.252], [-8.872, 1.22, 25.818], [-12.99, 2.646, 25.818], [-12.715, -1.634, 25.818], [-12.441, -5.913, 25.818], [-8.597, -3.06, 25.818], [-16.559, -4.487, 25.818], [-6.95, 2.646, 29.36], [-11.068, 4.073, 29.36], [-10.793, -0.207, 29.36], [-10.519, -4.487, 29.36], [-14.912, 1.22, 29.36], [-14.637, -3.06, 29.36]]}, "work_of_adhesion_is_capped": "The calculated work to part is larger than the metal's own work of cohesion, so the work of adhesion is the latter. The work to part is the interface's, and a margin of under about 0.1 J/m² doesn't settle which would break first.", "run_times": ["search of a film's placings with PET-MAD (123 atoms): 125 s on 16 vCPUs (AMD EPYC).", "r²SCAN+rVV10 relaxation of a slab, 5 runs (24 to 123 atoms): 41 to 152 s each on 16 vCPUs (AMD EPYC, Intel Xeon)."]}